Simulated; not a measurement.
{"series": "A metal's adatom takes a ligand from the terrace and desorbs (the element that it takes: O; the atoms of that element that it already has: 1; its other ligands, which are O atoms: 0; the atoms of that element on the cell's terrace: 4)", "what_changes": "the metal and its face", "about": "These values are gathered from the members' own records, and the series may have further members that aren't given here. A pair of members is compared in the methods that have both. The methods disagree on it if two put it in opposite orders, each by more than any stated margin, and it's otherwise too close to tell if one is within that margin. Signs are counted likewise. A percentage is null where the mean size is within the margin. Agreement between methods doesn't show that they're right.", "quantities": [{"quantity": "the barrier to the ligand's uptake, from the lowest earlier minimum, in eV", "methods_and_checks": [{"for": ["Ir on Ir(111)", "Mo on Mo(110)", "Pt on Pt(111)", "Re on Re(0001)", "Ru on Ru(0001)", "W on W(110)"], "about": "Plane-wave PAW DFT on slabs in the DFT code, with no zero-point terms. A learned potential proposed the structures, r²SCAN+rVV10 converged them, and any other method is a single point on those. This sort of step hasn't been checked against measurements. In a related check of 14 measured bonds of H, O, Cl and I atoms to metals, r²SCAN+rVV10 overbound by a mean 12% (28% in the four with a halogen), where RPBE erred by 5%. RPBE has no dispersion term, so can put a state that dispersion binds, as it does a large adsorbed molecule, far too high. The methods' agreement is therefore also counted without it. Each member's path starts from just one arrangement. So a difference of several tenths of an eV, or as much as a barrier itself, may only reflect the side from which the ligand comes, or a missed path."}, {"for": ["Ru on Ru(10-10)"], "about": "Plane-wave PAW DFT on slabs in the DFT code, with no zero-point terms. A learned potential proposed the structures, r²SCAN+rVV10 converged them, and any other method is a single point on those. This sort of step hasn't been checked against measurements. In a related check of 14 measured bonds of H, O, Cl and I atoms to metals, r²SCAN+rVV10 overbound by a mean 12% (28% in the four with a halogen), where RPBE erred by 5%. The methods' agreement is therefore also counted without them. Each member's path starts from just one arrangement. So a difference of several tenths of an eV, or as much as a barrier itself, may only reflect the side from which the ligand comes, or a missed path."}], "members": [{"member": "Ir on Ir(111)", "note": "Its own record lists a doubt. It counts from a form of the surface 0.15 eV below the prepared one. The barrier counts from before a move of 4.1 Å to the path's start, whose own saddle wasn't located. Its path ends 0.51 eV above the lowest adsorbed product found. ", "r²SCAN+rVV10": 0.98, "rev-vdW-DF2": 0.87, "RPBE": 0.86}, {"member": "Mo on Mo(110)", "note": "Its own record lists a doubt. It counts from a form of the surface 0.23 eV below the prepared one. One of its adsorbed product's ligands still sits in a hollow of the terrace. The barrier's saddle is that of the approach across the terrace, with the new bond's atoms still 4.1 Å apart. The new bond forms over another saddle than the barrier's, which r²SCAN+rVV10 puts at +0.55 eV from the surface before the step.", "r²SCAN+rVV10": 0.89, "rev-vdW-DF2": 0.78, "RPBE": 0.73}, {"member": "Pt on Pt(111)", "note": "Its own record lists a doubt. It counts from a form of the surface 0.29 eV below the prepared one. The barrier's saddle is that of the approach across the terrace, with the new bond's atoms still 4.4 Å apart. The new bond forms over another saddle than the barrier's, which r²SCAN+rVV10 puts at +0.76 eV from the surface before the step.", "r²SCAN+rVV10": 0.85, "rev-vdW-DF2": 0.86, "RPBE": 0.99}, {"member": "Re on Re(0001)", "note": "Its own record lists a doubt. Its path ends 0.45 eV above the lowest adsorbed product found.", "r²SCAN+rVV10": 0.68, "rev-vdW-DF2": 0.57, "RPBE": 0.6}, {"member": "Ru on Ru(0001)", "note": "Its own record lists a doubt. It counts from a form of the surface 0.27 eV below the prepared one. Its path ends 0.80 eV above the lowest adsorbed product found.", "rev-vdW-DF2": 0.75, "RPBE": 0.77}, {"member": "Ru on Ru(10-10)", "note": "Its own record lists a doubt. The barrier's saddle is that of the approach across the terrace, with the new bond's atoms still 3.0 Å apart.", "r²SCAN+rVV10": 0.32, "rev-vdW-DF2": 0.22, "RPBE": 0.15}, {"member": "W on W(110)", "note": "Its own record lists a doubt. It counts from a form of the surface 0.30 eV below the prepared one. The barrier counts from before a move of 3.0 Å to the path's start, whose own saddle wasn't located. Its path ends 0.71 eV above the lowest adsorbed product found. ", "rev-vdW-DF2": 0.79, "RPBE": 0.92}]}, {"quantity": "the reaction energy of the ligand's uptake, to the lowest adsorbed product found, in eV", "methods_and_checks": [{"for": ["Ir on Ir(111)", "Mo on Mo(110)", "Pt on Pt(111)", "Re on Re(0001)", "Ru on Ru(0001)", "W on W(110)"], "about": "Plane-wave PAW DFT on slabs in the DFT code, with no zero-point terms. A learned potential proposed the structures, r²SCAN+rVV10 converged them, and any other method is a single point on those. This sort of step hasn't been checked against measurements. In a related check of 14 measured bonds of H, O, Cl and I atoms to metals, r²SCAN+rVV10 overbound by a mean 12% (28% in the four with a halogen), where RPBE erred by 5%. RPBE has no dispersion term, so can put a state that dispersion binds, as it does a large adsorbed molecule, far too high. The methods' agreement is therefore also counted without it."}, {"for": ["Ru on Ru(10-10)"], "about": "Plane-wave PAW DFT on slabs in the DFT code, with no zero-point terms. A learned potential proposed the structures, r²SCAN+rVV10 converged them, and any other method is a single point on those. This sort of step hasn't been checked against measurements. In a related check of 14 measured bonds of H, O, Cl and I atoms to metals, r²SCAN+rVV10 overbound by a mean 12% (28% in the four with a halogen), where RPBE erred by 5%. The methods' agreement is therefore also counted without them."}], "members": [{"member": "Ir on Ir(111)", "note": "Its own record lists a doubt. It counts from a form of the surface 0.15 eV below the prepared one.", "r²SCAN+rVV10": -0.03, "rev-vdW-DF2": -0.09, "RPBE": -0.17}, {"member": "Mo on Mo(110)", "note": "Its own record lists a doubt. It counts from a form of the surface 0.23 eV below the prepared one. One of its adsorbed product's ligands still sits in a hollow of the terrace.", "r²SCAN+rVV10": 0.08, "rev-vdW-DF2": 0.0, "RPBE": 0.07}, {"member": "Pt on Pt(111)", "note": "Its own record lists a doubt. It counts from a form of the surface 0.29 eV below the prepared one.", "r²SCAN+rVV10": -0.5, "rev-vdW-DF2": -0.52, "RPBE": -0.4}, {"member": "Re on Re(0001)", "note": "Its own record lists a doubt.", "r²SCAN+rVV10": -0.21, "rev-vdW-DF2": -0.29, "RPBE": -0.24}, {"member": "Ru on Ru(0001)", "note": "Its own record lists a doubt. It counts from a form of the surface 0.27 eV below the prepared one.", "r²SCAN+rVV10": -0.35, "rev-vdW-DF2": -0.27, "RPBE": 0.1}, {"member": "Ru on Ru(10-10)", "note": "Its own record lists a doubt.", "r²SCAN+rVV10": -0.66, "rev-vdW-DF2": -0.78, "RPBE": -0.83}, {"member": "W on W(110)", "note": "Its own record lists a doubt. It counts from a form of the surface 0.30 eV below the prepared one.", "r²SCAN+rVV10": -0.19, "rev-vdW-DF2": -0.24, "RPBE": -0.38}], "agreement": {"margin": 0.03, "all methods but RPBE": {"on_each_member's_sign": {"agree": 5, "disagree": 0, "too_close_to_tell": 2}, "on_each_pair's_order": {"agree": 18, "disagree": 0, "too_close_to_tell": 3}}, "all methods": {"on_each_member's_sign": {"agree": 4, "disagree": 1, "too_close_to_tell": 2}, "on_each_pair's_order": {"agree": 15, "disagree": 4, "too_close_to_tell": 2}}, "rev-vdW-DF2 against r²SCAN+rVV10": {"on_each_member's_sign": {"agree": 5, "disagree": 0, "too_close_to_tell": 2}, "on_each_pair's_order": {"agree": 18, "disagree": 0, "too_close_to_tell": 3}, "mean_difference": -0.0471, "mean_absolute_difference_as_percent_of_the_mean_size": 24.3, "mean_absolute_difference_in_changes_between_members_as_percent_of_their_mean_size": 22.6}, "RPBE against r²SCAN+rVV10": {"on_each_member's_sign": {"agree": 5, "disagree": 1, "too_close_to_tell": 1}, "on_each_pair's_order": {"agree": 15, "disagree": 3, "too_close_to_tell": 3}, "mean_difference": 0.00143, "mean_absolute_difference_as_percent_of_the_mean_size": 54.0, "mean_absolute_difference_in_changes_between_members_as_percent_of_their_mean_size": 78.0}}}, {"quantity": "the desorption energy of the lowest adsorbed product found, in eV", "methods_and_checks": [{"for": ["Ir on Ir(111)", "Mo on Mo(110)", "Pt on Pt(111)", "Re on Re(0001)", "Ru on Ru(0001)", "W on W(110)"], "about": "Plane-wave PAW DFT on slabs in the DFT code, with no zero-point terms. A learned potential proposed the structures, r²SCAN+rVV10 converged them, and any other method is a single point on those. This sort of step hasn't been checked against measurements. In a related check of 14 measured bonds of H, O, Cl and I atoms to metals, r²SCAN+rVV10 overbound by a mean 12% (28% in the four with a halogen), where RPBE erred by 5%. RPBE has no dispersion term, so can put a state that dispersion binds, as it does a large adsorbed molecule, far too high. The methods' agreement is therefore also counted without it."}, {"for": ["Ru on Ru(10-10)"], "about": "Plane-wave PAW DFT on slabs in the DFT code, with no zero-point terms. A learned potential proposed the structures, r²SCAN+rVV10 converged them, and any other method is a single point on those. This sort of step hasn't been checked against measurements. In a related check of 14 measured bonds of H, O, Cl and I atoms to metals, r²SCAN+rVV10 overbound by a mean 12% (28% in the four with a halogen), where RPBE erred by 5%. The methods' agreement is therefore also counted without them."}], "members": [{"member": "Ir on Ir(111)", "note": "Its own record lists a doubt.", "r²SCAN+rVV10": 4.28, "rev-vdW-DF2": 3.86, "RPBE": 2.73}, {"member": "Mo on Mo(110)", "note": "Its own record lists a doubt. One of its adsorbed product's ligands still sits in a hollow of the terrace.", "r²SCAN+rVV10": 6.6, "rev-vdW-DF2": 6.29, "RPBE": 4.7}, {"member": "Pt on Pt(111)", "note": "Its own record lists a doubt.", "r²SCAN+rVV10": 3.16, "rev-vdW-DF2": 2.55, "RPBE": 1.31}, {"member": "Re on Re(0001)", "note": "Its own record lists a doubt.", "r²SCAN+rVV10": 6.04, "rev-vdW-DF2": 5.89, "RPBE": 4.55}, {"member": "Ru on Ru(0001)", "note": "Its own record lists a doubt.", "r²SCAN+rVV10": 5.3, "rev-vdW-DF2": 4.85, "RPBE": 3.29}, {"member": "Ru on Ru(10-10)", "note": "Its own record lists a doubt.", "r²SCAN+rVV10": 6.82, "rev-vdW-DF2": 6.39, "RPBE": 4.94}, {"member": "W on W(110)", "note": "Its own record lists a doubt.", "r²SCAN+rVV10": 6.89, "rev-vdW-DF2": 6.43, "RPBE": 5.3}], "agreement": {"margin": 0.03, "all methods but RPBE": {"on_each_member's_sign": {"agree": 7, "disagree": 0}, "on_each_pair's_order": {"agree": 21, "disagree": 0}}, "all methods": {"on_each_member's_sign": {"agree": 7, "disagree": 0}, "on_each_pair's_order": {"agree": 21, "disagree": 0}}, "rev-vdW-DF2 against r²SCAN+rVV10": {"on_each_member's_sign": {"agree": 7, "disagree": 0}, "on_each_pair's_order": {"agree": 21, "disagree": 0}, "mean_difference": -0.404, "mean_absolute_difference_as_percent_of_the_mean_size": 7.2, "mean_absolute_difference_in_changes_between_members_as_percent_of_their_mean_size": 9.7}, "RPBE against r²SCAN+rVV10": {"on_each_member's_sign": {"agree": 7, "disagree": 0}, "on_each_pair's_order": {"agree": 21, "disagree": 0}, "mean_difference": -1.75, "mean_absolute_difference_as_percent_of_the_mean_size": 31.4, "mean_absolute_difference_in_changes_between_members_as_percent_of_their_mean_size": 14.5}}}, {"quantity": "the reaction energy, to the product in the gas, in eV", "methods_and_checks": [{"for": ["Ir on Ir(111)", "Mo on Mo(110)", "Pt on Pt(111)", "Re on Re(0001)", "Ru on Ru(0001)", "W on W(110)"], "about": "Plane-wave PAW DFT on slabs in the DFT code, with no zero-point terms. A learned potential proposed the structures, r²SCAN+rVV10 converged them, and any other method is a single point on those. This sort of step hasn't been checked against measurements. In a related check of 14 measured bonds of H, O, Cl and I atoms to metals, r²SCAN+rVV10 overbound by a mean 12% (28% in the four with a halogen), where RPBE erred by 5%. RPBE has no dispersion term, so can put a state that dispersion binds, as it does a large adsorbed molecule, far too high. The methods' agreement is therefore also counted without it."}, {"for": ["Ru on Ru(10-10)"], "about": "Plane-wave PAW DFT on slabs in the DFT code, with no zero-point terms. A learned potential proposed the structures, r²SCAN+rVV10 converged them, and any other method is a single point on those. This sort of step hasn't been checked against measurements. In a related check of 14 measured bonds of H, O, Cl and I atoms to metals, r²SCAN+rVV10 overbound by a mean 12% (28% in the four with a halogen), where RPBE erred by 5%. The methods' agreement is therefore also counted without them."}], "members": [{"member": "Ir on Ir(111)", "note": "Its own record lists a doubt. It counts from a form of the surface 0.15 eV below the prepared one.", "r²SCAN+rVV10": 4.25, "rev-vdW-DF2": 3.77, "RPBE": 2.56}, {"member": "Mo on Mo(110)", "note": "Its own record lists a doubt. It counts from a form of the surface 0.23 eV below the prepared one. One of its adsorbed product's ligands still sits in a hollow of the terrace.", "r²SCAN+rVV10": 6.68, "rev-vdW-DF2": 6.29, "RPBE": 4.77}, {"member": "Pt on Pt(111)", "note": "Its own record lists a doubt. It counts from a form of the surface 0.29 eV below the prepared one.", "r²SCAN+rVV10": 2.66, "rev-vdW-DF2": 2.03, "RPBE": 0.91}, {"member": "Re on Re(0001)", "note": "Its own record lists a doubt.", "r²SCAN+rVV10": 5.82, "rev-vdW-DF2": 5.6, "RPBE": 4.31}, {"member": "Ru on Ru(0001)", "note": "Its own record lists a doubt. It counts from a form of the surface 0.27 eV below the prepared one.", "r²SCAN+rVV10": 4.95, "rev-vdW-DF2": 4.58, "RPBE": 3.39}, {"member": "Ru on Ru(10-10)", "note": "Its own record lists a doubt.", "r²SCAN+rVV10": 6.16, "rev-vdW-DF2": 5.61, "RPBE": 4.11}, {"member": "W on W(110)", "note": "Its own record lists a doubt. It counts from a form of the surface 0.30 eV below the prepared one.", "r²SCAN+rVV10": 6.7, "rev-vdW-DF2": 6.19, "RPBE": 4.92}], "agreement": {"margin": 0.03, "rev-vdW-DF2 against r²SCAN+rVV10": {"on_each_member's_sign": {"agree": 7, "disagree": 0}, "on_each_pair's_order": {"agree": 19, "disagree": 0, "too_close_to_tell": 2}, "mean_difference": -0.45, "mean_absolute_difference_as_percent_of_the_mean_size": 8.5, "mean_absolute_difference_in_changes_between_members_as_percent_of_their_mean_size": 9.4}, "RPBE against r²SCAN+rVV10": {"on_each_member's_sign": {"agree": 7, "disagree": 0}, "on_each_pair's_order": {"agree": 19, "disagree": 1, "too_close_to_tell": 1}, "mean_difference": -1.75, "mean_absolute_difference_as_percent_of_the_mean_size": 32.9, "mean_absolute_difference_in_changes_between_members_as_percent_of_their_mean_size": 13.2}}}]}